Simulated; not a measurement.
{"material": "amorphous As₂₆Se₄₃S₃₁", "nominal_atomic_percent": {"As": 26.0, "S": 31.0, "Se": 43.0}, "how_its_cells_were_made": "A learned potential (a NEP) cooled 6 melts of about 100 atoms (starting temperature 1200 K) at 0.7 K/ps, under 0.3 GPa, and another, PET-MAD, annealed them. VASP, in r²SCAN+rVV10 without spin, then relaxed each glass's atoms and volume at 0 K. The melts were cooled under a load, which was chosen to bring six trial glasses near their measured densities. So fast a quench leaves more disorder than a real glass has, and the composition may really crystallise or unmix.", "cell": "Number 3 of 5. One cell's values scatter about the glass's.", "atoms_in_the_cell": {"As": 26, "S": 31, "Se": 43}, "structure": {"method": "A learned potential's quench, last relaxed in r²SCAN+rVV10 by our DFT code.", "cubic_cell_side_angstrom": 14.154, "positions_angstrom": {"As": [[13.19, 11.95, 9.05], [10.26, 10.64, 7.29], [2.73, 10.14, 6.84], [10.15, 7.1, 11.27], [13.76, 3.21, 1.86], [13.06, 1.51, 4.95], [2.48, 2.03, 4.49], [6.96, 2.95, 2.43], [3.43, 9.83, 11.39], [9.01, 8.59, 4.94], [12.87, 14.09, 0.24], [8.85, 6.28, 7.63], [11.46, 1.11, 8.39], [8.51, 13.83, 5.98], [2.95, 8.84, 0.91], [13.92, 5.77, 8.05], [11.36, 6.05, 0.59], [6.11, 1.76, 12.74], [3.63, 5.31, 1.54], [6.18, 9.61, 1.14], [10.42, 1.36, 2.33], [1.0, 2.43, 7.54], [2.04, 2.9, 13.5], [2.53, 13.03, 9.4], [8.35, 13.9, 13.61], [5.04, 13.25, 5.06]], "S": [[6.25, 5.5, 5.25], [13.24, 1.31, 12.81], [0.83, 3.75, 10.78], [0.91, 1.95, 9.83], [9.37, 13.21, 9.91], [10.51, 10.25, 5.04], [0.7, 13.23, 8.03], [6.38, 0.37, 6.41], [11.94, 12.2, 7.11], [4.62, 9.81, 5.65], [1.57, 5.95, 0.74], [9.68, 4.87, 11.78], [8.35, 1.99, 13.34], [6.42, 4.47, 10.62], [7.53, 10.72, 13.85], [2.65, 4.17, 11.67], [10.08, 6.76, 5.75], [10.38, 9.73, 1.54], [4.74, 1.65, 9.78], [3.14, 8.4, 9.62], [10.98, 10.35, 10.58], [0.23, 7.21, 6.35], [12.73, 7.56, 13.76], [0.73, 0.64, 3.91], [12.5, 3.38, 3.75], [9.39, 11.51, 11.04], [6.68, 5.08, 13.9], [3.73, 3.17, 0.89], [4.46, 6.34, 5.7], [6.32, 0.73, 10.64], [0.49, 12.63, 0.1]], "Se": [[2.43, 11.36, 3.24], [13.16, 8.98, 6.74], [9.18, 1.41, 7.63], [6.75, 12.81, 3.36], [4.07, 11.72, 8.13], [1.07, 9.71, 2.14], [11.56, 3.41, 9.16], [3.1, 1.47, 6.78], [12.0, 6.76, 2.79], [11.49, 14.1, 3.97], [9.74, 7.87, 2.66], [2.94, 0.78, 12.77], [3.97, 8.1, 4.41], [0.45, 5.39, 2.58], [4.21, 0.73, 3.42], [9.41, 13.44, 1.61], [11.44, 12.06, 13.76], [5.57, 3.52, 4.36], [6.81, 8.36, 9.81], [1.54, 11.75, 5.33], [1.83, 4.65, 7.49], [7.71, 5.14, 1.71], [2.19, 13.88, 0.63], [0.01, 9.72, 8.81], [12.61, 10.76, 12.24], [1.97, 8.57, 12.85], [5.99, 13.95, 14.13], [12.29, 3.85, 0.08], [9.25, 9.33, 13.85], [6.88, 10.48, 3.29], [8.14, 11.8, 7.26], [8.8, 2.37, 3.86], [7.4, 8.26, 7.52], [5.53, 3.55, 8.85], [10.7, 7.14, 8.95], [4.88, 6.36, 13.85], [12.23, 4.3, 7.07], [8.64, 3.97, 10.11], [4.86, 7.09, 10.09], [12.54, 6.85, 11.68], [4.25, 10.87, 0.51], [1.65, 11.44, 11.04], [11.04, 0.37, 10.71]]}}, "density": {"method": "The volume that VASP's r²SCAN+rVV10 gave after the learned potential's quench.", "known_error": "It was about 4% under the measured density in 32 chalcogenide glasses and films.", "g_per_cm3": 3.71}, "thermal_conductivity": {"method": "Calculated by the harmonic theory of Allen and Feldman, in r²SCAN+rVV10 without spin, by our plane-wave PAW DFT code. That relaxed the cell's atoms again at its volume, to 0.003 eV/Å, and found its force constants by perturbation theory, at 300 eV and Γ. They were interpolated to 4×4×4 wavevectors, with the long-ranged forces of the Born charges. A mode's diffusivity sums its couplings to the others by the heat flux, and we gave that sum's delta function a Gaussian's standard deviation of 0.43 meV, which is four spacings of the lower half of the modes. The modes have Bose–Einstein statistics, and the structure is frozen at every temperature. Anharmonicity, the long free paths of sound waves, any electrons' heat and a film's interfaces are left out.", "known_error": "It usually reads low, and it failed its check on changes. For about 35 chalcogenide glasses and films at room temperature, it gave a median of about 0.75 of the measured value, and 0.6 to 1.15 for eight in ten. Most bulk selenides read about 0.7, as did Ge₂Sb₂Te₅, the best-measured film, while one laboratory's films and two Te-rich glasses mostly read high. It followed the changes among bulk Ge–Ga–Se glasses, but among like tellurides it did worse than assuming none. Other temperatures are unchecked, and many such glasses soften or crystallise below 600 K.", "at_300_k_w_per_m_k": 0.149, "along_x_y_and_z_at_300_k_w_per_m_k": [0.16, 0.142, 0.147], "by_temperature_w_per_m_k": {"100 K": 0.136, "150 K": 0.143, "200 K": 0.147, "250 K": 0.148, "300 K": 0.149, "400 K": 0.15, "500 K": 0.151, "600 K": 0.151}}, "dielectric_response": {"method": "Perturbation theory in r²SCAN+rVV10 by our DFT code, on one shifted k-point, with the ions' part from the harmonic modes at Γ. One soft mode can dominate that part in a cell.", "known_error": "These weren't checked against measurements, and defect levels in a quenched cell's gap can inflate them. In 99 chalcogenide cells the electronic constant was a median 6% above that of a method in VASP, and the static one 9%. In this cell, the program warned that the k-points may be too few for this response.", "electronic_dielectric_constant": 7.51, "static_dielectric_constant": 11.2, "mean_born_charges_e": {"As": 1.78, "S": -0.82, "Se": -0.49}}, "notes_on_the_results": {"remarks": ["One melt gave no relaxation. The relaxation stalled."]}, "run_times": ["r²SCAN+rVV10 relaxation, perturbation theory with a field and Allen–Feldman sums in our DFT code (100 atoms): 960 s on 16 vCPUs (AMD EPYC)."]}